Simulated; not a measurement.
{"formula": "PrAu2Al2", "space_group": "P4/nmm", "property": "plasma frequency and Fermi velocity", "method": {"name": "r²SCAN", "program": "Our DFT code and BoltzTraP2 26.3.1", "known_error": "In our tests on 28 metals, its plasma frequencies missed the measured ones by 13% in the median and were mostly too high, most of all in the magnets Fe and FeSn, at 1.7 and 2.6 times the measured."}, "notes": ["BoltzTraP2 interpolated the bands from 1650 irreducible k-points. The sums over the Fermi surface are at 300 K, without spin–orbit coupling. The plasma frequency is Drude's, unscreened. All electrons are taken to have one mean free path λ, which isn't calculated. Correlations that make electrons heavier are left out.", "The remaining notes are on the crystal's structure and ground state.", "Pr is calculated as trivalent, with its 4f electrons held in the core, so their moment and levels are left out. Its PAW file is pslibrary's, regenerated with an added f projector that was set by agreement with VASP.", "The ground state's values with spin–orbit coupling are our DFT code's without it, plus the changes that VASP finds in r²SCAN, since our DFT code can't add it with our PAW files that hold 4f electrons in the core."], "structure": {"origin_choice": 2, "cell": {"a": 4.416, "c": 10.448}, "sites": [["Pr", "2c", 0.25, 0.25, 0.2494], ["Au", "2a", 0.75, 0.25, 0], ["Au", "2c", 0.25, 0.25, 0.6296], ["Al", "2b", 0.75, 0.25, 0.5], ["Al", "2c", 0.25, 0.25, 0.87]], "relaxed_in": "r²SCAN", "starting_structure": "a calculated one from the Materials Project"}, "values": {"plasma_frequency_eV": 5.16, "rms_fermi_velocity_1e5_m_per_s": 6.61, "resistivity_times_mean_free_path_1e-16_ohm_m2": 13.0, "lowest_plasma_frequency_eV": 4.1, "highest_plasma_frequency_eV": 5.61, "resistivity_times_mean_free_path_along_best_axis_1e-16_ohm_m2": 11.1, "resistivity_times_mean_free_path_along_worst_axis_1e-16_ohm_m2": 19.8}, "ground_state": {"method": "r²SCAN", "program": "our DFT code", "energy_above_hull_meV_per_atom": 0, "magnetic_order_without_4f_moments": "none"}, "notes_on_the_results": {"notes": ["The plasma frequency is 5.61 eV in the ab plane and 4.10 along c, with a root mean square of 5.16. On their own k-mesh, these sums have 0.48 states per eV and atom at the Fermi level.", "The resistivity times λ is 11.1 × 10⁻¹⁶ Ω m² in the ab plane and 19.8 along c, with a harmonic mean of 13.0."]}, "run_times": {"this_property": ["Our DFT code, r²SCAN single point with band energies (10 atoms, 256 k-points, bands at 50 k-points): 19 s on 4 vCPUs (AMD EPYC).", "Our DFT code, r²SCAN single point with band energies, 9 runs (10 atoms, 256 k-points): from 9 s (bands at 105 k-points) to 21 s (bands at 825 k-points) on 16 vCPUs (AMD EPYC), summing to 2.3 min.", "BoltzTraP2, band interpolation and Boltzmann transport, 5 runs (10 atoms): from 6 s (6 bands, 105 irreducible k-points) to 21 s (8 bands, 1,650 irreducible k-points) on 4 vCPUs (AMD EPYC), summing to 52 s.", "Together these used 42 vCPU-minutes."]}}